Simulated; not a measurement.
{"series": "A free film of HfO2 with faces that come from the fluorite cube's {110}, 12 layers of cations thick, at its crystal's own lattice, bare", "what_changes": "the phase and its face", "about": "These values are gathered from the members' own records, and the series may have further members that aren't given here. A pair of members is compared in the methods that have both. The methods disagree on it if two put it in opposite orders, each by more than any stated margin, and it's otherwise too close to tell if one is within that margin. Signs are counted likewise. A percentage is null where the mean size is within the margin. Agreement between methods doesn't show that they're right.", "quantities": [{"quantity": "the mean surface energy of its two faces, in J/m²", "methods_and_checks": ["Single points, in VASP unless another code is named, on r²SCAN+rVV10 structures that the learned potential PET-MAD searched, at 0 K with static nuclei. One-shot HSE06 is HSE06's energy and levels on r²SCAN+rVV10's orbitals, without self-consistency. r²SCAN+rVV10's bare surface energies, as means over Wulff shapes, against 17 measured on oxides, nearly all by calorimetry on powders: 28% off on average (our mark is 25%), and 7 are too large in size; the changes between them are 79% off (mark 50%), and 37 of 49 go the right way. This missed our marks. The measurements disagree too: monoclinic ZrO2 has 3.45 J/m² by its heat of solution (Radha et al., 2009), and 1.93 by that of adsorbing water (Drazin and Castro, 2015). r²SCAN+rVV10's shifts of the outer atoms, against 18 from diffraction on TiO2, Al2O3, MgO and ZnO: 64% off on average (our mark is 40%), and 12 are too large in size; 16 of 18 have the right sign. This missed our marks. A search with twice the effort, from another seed, found a lower form, by over 0.02 J/m², in 0 of 40 bare films that keep their phase. The largest gain was 0.00 J/m², or 0% of their mean surface energy. The records give the forms so found, but a film with no such start may have missed as much."], "members": [{"member": "antipolar orthorhombic (Pbca), (011)", "note": "It was cut through a plane of cations, which left at least one face grooved or stepped, with its outer plane only partly filled. Its layers here are equal groups of cations in order of their heights as cut, and one may span two planes.", "r²SCAN+rVV10": 2.003, "r²SCAN": 1.713, "PBEsol": 1.599, "LDA": 1.861, "one-shot HSE06": 1.537}, {"member": "antipolar orthorhombic (Pbca), (201)", "r²SCAN+rVV10": 1.987, "r²SCAN": 1.727, "PBEsol": 1.606, "LDA": 1.851, "one-shot HSE06": 1.588}, {"member": "antipolar orthorhombic (Pbca), (210)", "r²SCAN+rVV10": 2.064, "r²SCAN": 1.805, "PBEsol": 1.664, "LDA": 1.86, "one-shot HSE06": 1.65}, {"member": "cubic (Fm-3m), (110)", "note": "It keeps its phase only while its symmetry is held.", "r²SCAN+rVV10": 1.905, "r²SCAN": 1.639, "PBEsol": 1.522, "LDA": 1.747, "one-shot HSE06": 1.51}, {"member": "monoclinic (P2₁/c), (-101)", "r²SCAN+rVV10": 1.85, "r²SCAN": 1.613, "PBEsol": 1.494, "LDA": 1.714, "one-shot HSE06": 1.469}, {"member": "monoclinic (P2₁/c), (011)", "r²SCAN+rVV10": 1.985, "r²SCAN": 1.751, "PBEsol": 1.634, "LDA": 1.834, "one-shot HSE06": 1.613}, {"member": "monoclinic (P2₁/c), (101)", "r²SCAN+rVV10": 2.129, "r²SCAN": 1.873, "PBEsol": 1.765, "LDA": 2.011, "one-shot HSE06": 1.709}, {"member": "monoclinic (P2₁/c), (110)", "r²SCAN+rVV10": 1.904, "r²SCAN": 1.664, "PBEsol": 1.532, "LDA": 1.723, "one-shot HSE06": 1.516}, {"member": "non-polar orthorhombic (Pbcn), (011)", "r²SCAN+rVV10": 2.065, "r²SCAN": 1.848, "PBEsol": 1.691, "LDA": 1.874, "one-shot HSE06": 1.704}, {"member": "non-polar orthorhombic (Pbcn), (101)", "r²SCAN+rVV10": 1.944, "r²SCAN": 1.736, "PBEsol": 1.581, "LDA": 1.785, "one-shot HSE06": 1.642}, {"member": "polar orthorhombic (Pca2₁), (011)", "note": "A film that we count as having left this phase is 0.36 J/m² lower in r²SCAN+rVV10. Its faces have over 11 μC/cm² of uncancelled charge. Any faces with which it leaves its phase are passed over, so its faces needn't be those that it has at other thicknesses."}, {"member": "polar orthorhombic (Pca2₁), (101)", "note": "A film that we count as having left this phase is 0.42 J/m² lower in r²SCAN+rVV10. Its faces have over 11 μC/cm² of uncancelled charge. Any faces with which it leaves its phase are passed over, so its faces needn't be those that it has at other thicknesses."}, {"member": "polar orthorhombic (Pca2₁), (110)", "r²SCAN+rVV10": 2.078, "r²SCAN": 1.825, "PBEsol": 1.685, "LDA": 1.878, "one-shot HSE06": 1.673}, {"member": "polar orthorhombic (Pmn2₁), (100)", "r²SCAN+rVV10": 2.208, "r²SCAN": 1.957, "PBEsol": 1.842, "LDA": 2.07, "one-shot HSE06": 1.822}, {"member": "tetragonal (P4₂/nmc), (100)", "note": "A film that we count as having left this phase is 0.15 J/m² lower in r²SCAN+rVV10. Any faces with which it leaves its phase are passed over, so its faces needn't be those that it has at other thicknesses.", "r²SCAN+rVV10": 1.856, "r²SCAN": 1.575, "PBEsol": 1.463, "LDA": 1.736, "one-shot HSE06": 1.429}, {"member": "tetragonal (P4₂/nmc), (112)", "note": "It keeps its phase only while its symmetry is held.", "r²SCAN+rVV10": 2.096, "r²SCAN": 1.841, "PBEsol": 1.709, "LDA": 1.917, "one-shot HSE06": 1.697}], "agreement": {"margin": 0.02, "all methods": {"on_each_member's_sign": {"agree": 14, "disagree": 0}, "on_each_pair's_order": {"agree": 68, "disagree": 6, "too_close_to_tell": 17}}, "r²SCAN against r²SCAN+rVV10": {"on_each_member's_sign": {"agree": 14, "disagree": 0}, "on_each_pair's_order": {"agree": 78, "disagree": 1, "too_close_to_tell": 12}, "mean_difference": -0.251, "mean_absolute_difference_as_percent_of_the_mean_size": 12.5, "mean_absolute_difference_in_changes_between_members_as_percent_of_their_mean_size": 20.4}, "PBEsol against r²SCAN+rVV10": {"on_each_member's_sign": {"agree": 14, "disagree": 0}, "on_each_pair's_order": {"agree": 80, "disagree": 0, "too_close_to_tell": 11}, "mean_difference": -0.378, "mean_absolute_difference_as_percent_of_the_mean_size": 18.8, "mean_absolute_difference_in_changes_between_members_as_percent_of_their_mean_size": 15.6}, "LDA against r²SCAN+rVV10": {"on_each_member's_sign": {"agree": 14, "disagree": 0}, "on_each_pair's_order": {"agree": 75, "disagree": 0, "too_close_to_tell": 16}, "mean_difference": -0.158, "mean_absolute_difference_as_percent_of_the_mean_size": 7.9, "mean_absolute_difference_in_changes_between_members_as_percent_of_their_mean_size": 26.8}, "one-shot HSE06 against r²SCAN+rVV10": {"on_each_member's_sign": {"agree": 14, "disagree": 0}, "on_each_pair's_order": {"agree": 75, "disagree": 3, "too_close_to_tell": 13}, "mean_difference": -0.394, "mean_absolute_difference_as_percent_of_the_mean_size": 19.6, "mean_absolute_difference_in_changes_between_members_as_percent_of_their_mean_size": 31.9}}}, {"quantity": "the film's energy over the compound's usual crystal, in meV per cation", "methods_and_checks": ["Single points, in VASP unless another code is named, on r²SCAN+rVV10 structures that the learned potential PET-MAD searched, at 0 K with static nuclei. One-shot HSE06 is HSE06's energy and levels on r²SCAN+rVV10's orbitals, without self-consistency. r²SCAN+rVV10's bare surface energies, as means over Wulff shapes, against 17 measured on oxides, nearly all by calorimetry on powders: 28% off on average (our mark is 25%), and 7 are too large in size; the changes between them are 79% off (mark 50%), and 37 of 49 go the right way. This missed our marks. The measurements disagree too: monoclinic ZrO2 has 3.45 J/m² by its heat of solution (Radha et al., 2009), and 1.93 by that of adsorbing water (Drazin and Castro, 2015). r²SCAN+rVV10's shifts of the outer atoms, against 18 from diffraction on TiO2, Al2O3, MgO and ZnO: 64% off on average (our mark is 40%), and 12 are too large in size; 16 of 18 have the right sign. This missed our marks. A search with twice the effort, from another seed, found a lower form, by over 0.02 J/m², in 0 of 40 bare films that keep their phase. The largest gain was 0.00 J/m², or 0% of their mean surface energy. The records give the forms so found, but a film with no such start may have missed as much."], "members": [{"member": "antipolar orthorhombic (Pbca), (011)", "note": "It was cut through a plane of cations, which left at least one face grooved or stepped, with its outer plane only partly filled. Its layers here are equal groups of cations in order of their heights as cut, and one may span two planes.", "r²SCAN+rVV10": 400.9, "r²SCAN": 366.6, "PBEsol": 343.3, "LDA": 379.2, "one-shot HSE06": 346.2}, {"member": "antipolar orthorhombic (Pbca), (201)", "r²SCAN+rVV10": 406.2, "r²SCAN": 376.4, "PBEsol": 351.2, "LDA": 385.1, "one-shot HSE06": 362.4}, {"member": "antipolar orthorhombic (Pbca), (210)", "r²SCAN+rVV10": 414.5, "r²SCAN": 385.8, "PBEsol": 357.2, "LDA": 380.9, "one-shot HSE06": 369.1}, {"member": "cubic (Fm-3m), (110)", "note": "It keeps its phase only while its symmetry is held.", "r²SCAN+rVV10": 559.0, "r²SCAN": 539.5, "PBEsol": 487.7, "LDA": 492.3, "one-shot HSE06": 520.3}, {"member": "monoclinic (P2₁/c), (-101)", "r²SCAN+rVV10": 333.8, "r²SCAN": 291.1, "PBEsol": 269.5, "LDA": 309.3, "one-shot HSE06": 265.0}, {"member": "monoclinic (P2₁/c), (011)", "r²SCAN+rVV10": 384.8, "r²SCAN": 339.5, "PBEsol": 316.8, "LDA": 355.5, "one-shot HSE06": 312.7}, {"member": "monoclinic (P2₁/c), (101)", "r²SCAN+rVV10": 452.2, "r²SCAN": 397.8, "PBEsol": 374.9, "LDA": 427.1, "one-shot HSE06": 362.8}, {"member": "monoclinic (P2₁/c), (110)", "r²SCAN+rVV10": 375.0, "r²SCAN": 327.8, "PBEsol": 301.8, "LDA": 339.4, "one-shot HSE06": 298.7}, {"member": "non-polar orthorhombic (Pbcn), (011)", "r²SCAN+rVV10": 526.9, "r²SCAN": 456.6, "PBEsol": 466.0, "LDA": 553.8, "one-shot HSE06": 400.9}, {"member": "non-polar orthorhombic (Pbcn), (101)", "r²SCAN+rVV10": 532.9, "r²SCAN": 461.2, "PBEsol": 468.7, "LDA": 563.7, "one-shot HSE06": 413.8}, {"member": "polar orthorhombic (Pca2₁), (011)", "note": "A film that we count as having left this phase is 0.36 J/m² lower in r²SCAN+rVV10. Its faces have over 11 μC/cm² of uncancelled charge. Any faces with which it leaves its phase are passed over, so its faces needn't be those that it has at other thicknesses.", "r²SCAN+rVV10": 492.6, "r²SCAN": 456.5, "PBEsol": 430.3, "LDA": 463.3, "one-shot HSE06": 433.8}, {"member": "polar orthorhombic (Pca2₁), (101)", "note": "A film that we count as having left this phase is 0.42 J/m² lower in r²SCAN+rVV10. Its faces have over 11 μC/cm² of uncancelled charge. Any faces with which it leaves its phase are passed over, so its faces needn't be those that it has at other thicknesses.", "r²SCAN+rVV10": 521.6, "r²SCAN": 484.4, "PBEsol": 459.4, "LDA": 495.7, "one-shot HSE06": 460.4}, {"member": "polar orthorhombic (Pca2₁), (110)", "r²SCAN+rVV10": 439.0, "r²SCAN": 407.9, "PBEsol": 379.7, "LDA": 405.0, "one-shot HSE06": 389.4}, {"member": "polar orthorhombic (Pmn2₁), (100)", "r²SCAN+rVV10": 556.3, "r²SCAN": 520.7, "PBEsol": 487.6, "LDA": 519.5, "one-shot HSE06": 504.5}, {"member": "tetragonal (P4₂/nmc), (100)", "note": "A film that we count as having left this phase is 0.15 J/m² lower in r²SCAN+rVV10. Any faces with which it leaves its phase are passed over, so its faces needn't be those that it has at other thicknesses.", "r²SCAN+rVV10": 482.8, "r²SCAN": 448.7, "PBEsol": 414.6, "LDA": 446.5, "one-shot HSE06": 428.8}, {"member": "tetragonal (P4₂/nmc), (112)", "note": "It keeps its phase only while its symmetry is held.", "r²SCAN+rVV10": 524.3, "r²SCAN": 495.8, "PBEsol": 458.1, "LDA": 477.1, "one-shot HSE06": 476.4}], "agreement": {"margin": 3.0, "all methods": {"on_each_member's_sign": {"agree": 16, "disagree": 0}, "on_each_pair's_order": {"agree": 99, "disagree": 18, "too_close_to_tell": 3}}, "r²SCAN against r²SCAN+rVV10": {"on_each_member's_sign": {"agree": 16, "disagree": 0}, "on_each_pair's_order": {"agree": 112, "disagree": 4, "too_close_to_tell": 4}, "mean_difference": -40.4, "mean_absolute_difference_as_percent_of_the_mean_size": 8.7, "mean_absolute_difference_in_changes_between_members_as_percent_of_their_mean_size": 19.1}, "PBEsol against r²SCAN+rVV10": {"on_each_member's_sign": {"agree": 16, "disagree": 0}, "on_each_pair's_order": {"agree": 115, "disagree": 1, "too_close_to_tell": 4}, "mean_difference": -64.8, "mean_absolute_difference_as_percent_of_the_mean_size": 14.0, "mean_absolute_difference_in_changes_between_members_as_percent_of_their_mean_size": 8.6}, "LDA against r²SCAN+rVV10": {"on_each_member's_sign": {"agree": 16, "disagree": 0}, "on_each_pair's_order": {"agree": 110, "disagree": 6, "too_close_to_tell": 4}, "mean_difference": -25.6, "mean_absolute_difference_as_percent_of_the_mean_size": 7.1, "mean_absolute_difference_in_changes_between_members_as_percent_of_their_mean_size": 28.6}, "one-shot HSE06 against r²SCAN+rVV10": {"on_each_member's_sign": {"agree": 16, "disagree": 0}, "on_each_pair's_order": {"agree": 107, "disagree": 9, "too_close_to_tell": 4}, "mean_difference": -66.1, "mean_absolute_difference_as_percent_of_the_mean_size": 14.3, "mean_absolute_difference_in_changes_between_members_as_percent_of_their_mean_size": 32.8}}}, {"quantity": "the film's gap, in eV", "methods_and_checks": ["Single points, in VASP unless another code is named, on r²SCAN+rVV10 structures that the learned potential PET-MAD searched, at 0 K with static nuclei. One-shot HSE06 is HSE06's energy and levels on r²SCAN+rVV10's orbitals, without self-consistency. The crystals' ionisation energies in HSE06, one-shot or self-consistent, against 9 from photoemission on oxides and GaN: 7% off on average (our mark is 10%), and 3 are too large in size; the changes between them are 71% off (mark 50%), and 24 of 27 go the right way. This missed our marks. A search with twice the effort, from another seed, found a lower form, by over 0.02 J/m², in 0 of 40 bare films that keep their phase. The largest gain was 0.00 J/m², or 0% of their mean surface energy. The records give the forms so found, but a film with no such start may have missed as much. One-shot gaps are wider than self-consistent ones by 10% in TiO2, 32% in CeO2, and within 5% of them in our other compounds that had both."], "members": [{"member": "antipolar orthorhombic (Pbca), (011)", "note": "It was cut through a plane of cations, which left at least one face grooved or stepped, with its outer plane only partly filled. Its layers here are equal groups of cations in order of their heights as cut, and one may span two planes.", "r²SCAN+rVV10": 4.21, "one-shot HSE06": 5.43}, {"member": "antipolar orthorhombic (Pbca), (201)", "r²SCAN+rVV10": 4.28, "one-shot HSE06": 5.33}, {"member": "antipolar orthorhombic (Pbca), (210)", "r²SCAN+rVV10": 4.27, "one-shot HSE06": 5.25}, {"member": "cubic (Fm-3m), (110)", "note": "It keeps its phase only while its symmetry is held.", "r²SCAN+rVV10": 3.6, "one-shot HSE06": 4.66}, {"member": "monoclinic (P2₁/c), (-101)", "r²SCAN+rVV10": 4.49, "one-shot HSE06": 5.71}, {"member": "monoclinic (P2₁/c), (011)", "r²SCAN+rVV10": 4.5, "one-shot HSE06": 5.5}, {"member": "monoclinic (P2₁/c), (101)", "r²SCAN+rVV10": 4.55, "one-shot HSE06": 5.52}, {"member": "monoclinic (P2₁/c), (110)", "r²SCAN+rVV10": 4.31, "one-shot HSE06": 5.32}, {"member": "non-polar orthorhombic (Pbcn), (011)", "r²SCAN+rVV10": 4.78, "one-shot HSE06": 5.96}, {"member": "non-polar orthorhombic (Pbcn), (101)", "r²SCAN+rVV10": 4.42, "one-shot HSE06": 5.54}, {"member": "polar orthorhombic (Pca2₁), (011)", "note": "A film that we count as having left this phase is 0.36 J/m² lower in r²SCAN+rVV10. Its faces have over 11 μC/cm² of uncancelled charge. Any faces with which it leaves its phase are passed over, so its faces needn't be those that it has at other thicknesses.", "r²SCAN+rVV10": 1.06, "one-shot HSE06": 2.08}, {"member": "polar orthorhombic (Pca2₁), (101)", "note": "A film that we count as having left this phase is 0.42 J/m² lower in r²SCAN+rVV10. Its faces have over 11 μC/cm² of uncancelled charge. Any faces with which it leaves its phase are passed over, so its faces needn't be those that it has at other thicknesses.", "r²SCAN+rVV10": 0.77, "one-shot HSE06": 1.83}, {"member": "polar orthorhombic (Pca2₁), (110)", "r²SCAN+rVV10": 4.25, "one-shot HSE06": 5.22}, {"member": "polar orthorhombic (Pmn2₁), (100)", "r²SCAN+rVV10": 3.66, "one-shot HSE06": 4.73}, {"member": "tetragonal (P4₂/nmc), (100)", "note": "A film that we count as having left this phase is 0.15 J/m² lower in r²SCAN+rVV10. Any faces with which it leaves its phase are passed over, so its faces needn't be those that it has at other thicknesses.", "r²SCAN+rVV10": 3.54, "one-shot HSE06": 4.69}, {"member": "tetragonal (P4₂/nmc), (112)", "note": "It keeps its phase only while its symmetry is held.", "r²SCAN+rVV10": 4.15, "one-shot HSE06": 5.13}], "agreement": {"margin": 0.05, "one-shot HSE06 against r²SCAN+rVV10": {"on_each_member's_sign": {"agree": 16, "disagree": 0}, "on_each_pair's_order": {"agree": 104, "disagree": 4, "too_close_to_tell": 12}, "mean_difference": 1.07, "mean_absolute_difference_as_percent_of_the_mean_size": 28.0, "mean_absolute_difference_in_changes_between_members_as_percent_of_their_mean_size": 9.2}}}, {"quantity": "the crystal's ionisation energy through the film's faces, as their mean, in eV", "methods_and_checks": ["Single points, in VASP unless another code is named, on r²SCAN+rVV10 structures that the learned potential PET-MAD searched, at 0 K with static nuclei. One-shot HSE06 is HSE06's energy and levels on r²SCAN+rVV10's orbitals, without self-consistency. The crystals' ionisation energies in HSE06, one-shot or self-consistent, against 9 from photoemission on oxides and GaN: 7% off on average (our mark is 10%), and 3 are too large in size; the changes between them are 71% off (mark 50%), and 24 of 27 go the right way. This missed our marks. A search with twice the effort, from another seed, found a lower form, by over 0.02 J/m², in 0 of 40 bare films that keep their phase. The largest gain was 0.00 J/m², or 0% of their mean surface energy. The records give the forms so found, but a film with no such start may have missed as much. One-shot gaps are wider than self-consistent ones by 10% in TiO2, 32% in CeO2, and within 5% of them in our other compounds that had both."], "members": [{"member": "antipolar orthorhombic (Pbca), (011)", "note": "It was cut through a plane of cations, which left at least one face grooved or stepped, with its outer plane only partly filled. Its layers here are equal groups of cations in order of their heights as cut, and one may span two planes.", "r²SCAN+rVV10": 7.28, "one-shot HSE06": 8.03}, {"member": "antipolar orthorhombic (Pbca), (201)", "r²SCAN+rVV10": 6.43, "one-shot HSE06": 7.19}, {"member": "antipolar orthorhombic (Pbca), (210)", "r²SCAN+rVV10": 6.4, "one-shot HSE06": 7.16}, {"member": "cubic (Fm-3m), (110)", "note": "It keeps its phase only while its symmetry is held.", "r²SCAN+rVV10": 5.57, "one-shot HSE06": 6.27}, {"member": "monoclinic (P2₁/c), (-101)", "r²SCAN+rVV10": 6.99, "one-shot HSE06": 7.73}, {"member": "monoclinic (P2₁/c), (011)", "r²SCAN+rVV10": 6.36, "one-shot HSE06": 7.09}, {"member": "monoclinic (P2₁/c), (101)", "r²SCAN+rVV10": 6.27, "one-shot HSE06": 7.01}, {"member": "monoclinic (P2₁/c), (110)", "r²SCAN+rVV10": 6.22, "one-shot HSE06": 6.95}, {"member": "non-polar orthorhombic (Pbcn), (011)", "r²SCAN+rVV10": 8.02, "one-shot HSE06": 8.76}, {"member": "non-polar orthorhombic (Pbcn), (101)", "r²SCAN+rVV10": 7.27, "one-shot HSE06": 8.0}, {"member": "polar orthorhombic (Pca2₁), (011)", "note": "A film that we count as having left this phase is 0.36 J/m² lower in r²SCAN+rVV10. Its faces have over 11 μC/cm² of uncancelled charge. Any faces with which it leaves its phase are passed over, so its faces needn't be those that it has at other thicknesses."}, {"member": "polar orthorhombic (Pca2₁), (101)", "note": "A film that we count as having left this phase is 0.42 J/m² lower in r²SCAN+rVV10. Its faces have over 11 μC/cm² of uncancelled charge. Any faces with which it leaves its phase are passed over, so its faces needn't be those that it has at other thicknesses."}, {"member": "polar orthorhombic (Pca2₁), (110)", "r²SCAN+rVV10": 6.26, "one-shot HSE06": 7.01}, {"member": "polar orthorhombic (Pmn2₁), (100)", "r²SCAN+rVV10": 5.73, "one-shot HSE06": 6.49}, {"member": "tetragonal (P4₂/nmc), (100)", "note": "A film that we count as having left this phase is 0.15 J/m² lower in r²SCAN+rVV10. Any faces with which it leaves its phase are passed over, so its faces needn't be those that it has at other thicknesses.", "r²SCAN+rVV10": 6.69, "one-shot HSE06": 7.39}, {"member": "tetragonal (P4₂/nmc), (112)", "note": "It keeps its phase only while its symmetry is held.", "r²SCAN+rVV10": 6.14, "one-shot HSE06": 6.85}], "agreement": {"margin": 0.05, "one-shot HSE06 against r²SCAN+rVV10": {"on_each_member's_sign": {"agree": 14, "disagree": 0}, "on_each_pair's_order": {"agree": 85, "disagree": 0, "too_close_to_tell": 6}, "mean_difference": 0.736, "mean_absolute_difference_as_percent_of_the_mean_size": 11.2, "mean_absolute_difference_in_changes_between_members_as_percent_of_their_mean_size": 3.2}}}, {"quantity": "the mean surface stress, in N/m", "methods_and_checks": ["Single points, in VASP unless another code is named, on r²SCAN+rVV10 structures that the learned potential PET-MAD searched, at 0 K with static nuclei. One-shot HSE06 is HSE06's energy and levels on r²SCAN+rVV10's orbitals, without self-consistency. It hasn't been checked against measurements. A search with twice the effort, from another seed, found a lower form, by over 0.02 J/m², in 0 of 40 bare films that keep their phase. The largest gain was 0.00 J/m², or 0% of their mean surface energy. The records give the forms so found, but a film with no such start may have missed as much."], "members": [{"member": "antipolar orthorhombic (Pbca), (011)", "note": "It was cut through a plane of cations, which left at least one face grooved or stepped, with its outer plane only partly filled. Its layers here are equal groups of cations in order of their heights as cut, and one may span two planes.", "r²SCAN+rVV10": 1.76}, {"member": "antipolar orthorhombic (Pbca), (201)", "r²SCAN+rVV10": 3.32}, {"member": "antipolar orthorhombic (Pbca), (210)", "r²SCAN+rVV10": -1.02}, {"member": "cubic (Fm-3m), (110)", "note": "It keeps its phase only while its symmetry is held.", "r²SCAN+rVV10": 1.91}, {"member": "monoclinic (P2₁/c), (-101)", "r²SCAN+rVV10": 1.75}, {"member": "monoclinic (P2₁/c), (011)", "r²SCAN+rVV10": 0.23}, {"member": "monoclinic (P2₁/c), (101)", "r²SCAN+rVV10": 0.43}, {"member": "monoclinic (P2₁/c), (110)", "r²SCAN+rVV10": -0.33}, {"member": "non-polar orthorhombic (Pbcn), (011)", "r²SCAN+rVV10": -1.74}, {"member": "non-polar orthorhombic (Pbcn), (101)", "r²SCAN+rVV10": 4.46}, {"member": "polar orthorhombic (Pca2₁), (011)", "note": "A film that we count as having left this phase is 0.36 J/m² lower in r²SCAN+rVV10. Its faces have over 11 μC/cm² of uncancelled charge. Any faces with which it leaves its phase are passed over, so its faces needn't be those that it has at other thicknesses."}, {"member": "polar orthorhombic (Pca2₁), (101)", "note": "A film that we count as having left this phase is 0.42 J/m² lower in r²SCAN+rVV10. Its faces have over 11 μC/cm² of uncancelled charge. Any faces with which it leaves its phase are passed over, so its faces needn't be those that it has at other thicknesses."}, {"member": "polar orthorhombic (Pca2₁), (110)", "r²SCAN+rVV10": -0.89}, {"member": "polar orthorhombic (Pmn2₁), (100)", "r²SCAN+rVV10": 1.67}, {"member": "tetragonal (P4₂/nmc), (100)", "note": "A film that we count as having left this phase is 0.15 J/m² lower in r²SCAN+rVV10. Any faces with which it leaves its phase are passed over, so its faces needn't be those that it has at other thicknesses.", "r²SCAN+rVV10": 3.71}, {"member": "tetragonal (P4₂/nmc), (112)", "note": "It keeps its phase only while its symmetry is held.", "r²SCAN+rVV10": 0.17}]}, {"quantity": "the vacuum's level beside the polarisation's negative face, over that beside its positive one, in eV", "methods_and_checks": ["Single points, in VASP unless another code is named, on r²SCAN+rVV10 structures that the learned potential PET-MAD searched, at 0 K with static nuclei. One-shot HSE06 is HSE06's energy and levels on r²SCAN+rVV10's orbitals, without self-consistency. It hasn't been checked against measurements. A search with twice the effort, from another seed, found a lower form, by over 0.02 J/m², in 0 of 40 bare films that keep their phase. The largest gain was 0.00 J/m², or 0% of their mean surface energy. The records give the forms so found, but a film with no such start may have missed as much."], "members": [{"member": "polar orthorhombic (Pca2₁), (011)", "note": "A film that we count as having left this phase is 0.36 J/m² lower in r²SCAN+rVV10. Its faces have over 11 μC/cm² of uncancelled charge. Any faces with which it leaves its phase are passed over, so its faces needn't be those that it has at other thicknesses.", "r²SCAN+rVV10": 3.52, "r²SCAN": 3.52, "PBEsol": 3.19, "LDA": 3.16}, {"member": "polar orthorhombic (Pca2₁), (101)", "note": "A film that we count as having left this phase is 0.42 J/m² lower in r²SCAN+rVV10. Its faces have over 11 μC/cm² of uncancelled charge. Any faces with which it leaves its phase are passed over, so its faces needn't be those that it has at other thicknesses.", "r²SCAN+rVV10": 4.11, "r²SCAN": 4.12, "PBEsol": 3.78, "LDA": 3.74}], "agreement": {"margin": 0.05, "all methods": {"on_each_member's_sign": {"agree": 2, "disagree": 0}, "on_each_pair's_order": {"agree": 1, "disagree": 0}}, "r²SCAN against r²SCAN+rVV10": {"on_each_member's_sign": {"agree": 2, "disagree": 0}, "on_each_pair's_order": {"agree": 1, "disagree": 0}, "mean_difference": 0.005, "mean_absolute_difference_as_percent_of_the_mean_size": 0.1, "mean_absolute_difference_in_changes_between_members_as_percent_of_their_mean_size": 1.7}, "PBEsol against r²SCAN+rVV10": {"on_each_member's_sign": {"agree": 2, "disagree": 0}, "on_each_pair's_order": {"agree": 1, "disagree": 0}, "mean_difference": -0.33, "mean_absolute_difference_as_percent_of_the_mean_size": 8.7, "mean_absolute_difference_in_changes_between_members_as_percent_of_their_mean_size": 0.0}, "LDA against r²SCAN+rVV10": {"on_each_member's_sign": {"agree": 2, "disagree": 0}, "on_each_pair's_order": {"agree": 1, "disagree": 0}, "mean_difference": -0.365, "mean_absolute_difference_as_percent_of_the_mean_size": 9.6, "mean_absolute_difference_in_changes_between_members_as_percent_of_their_mean_size": 1.7}}}, {"quantity": "the polar shift in the film's middle, as a percentage of the crystal's", "methods_and_checks": ["Single points, in VASP unless another code is named, on r²SCAN+rVV10 structures that the learned potential PET-MAD searched, at 0 K with static nuclei. One-shot HSE06 is HSE06's energy and levels on r²SCAN+rVV10's orbitals, without self-consistency. It hasn't been checked against measurements. A search with twice the effort, from another seed, found a lower form, by over 0.02 J/m², in 0 of 40 bare films that keep their phase. The largest gain was 0.00 J/m², or 0% of their mean surface energy. The records give the forms so found, but a film with no such start may have missed as much."], "members": [{"member": "polar orthorhombic (Pca2₁), (011)", "note": "A film that we count as having left this phase is 0.36 J/m² lower in r²SCAN+rVV10. Its faces have over 11 μC/cm² of uncancelled charge. Any faces with which it leaves its phase are passed over, so its faces needn't be those that it has at other thicknesses.", "r²SCAN+rVV10": 63.0}, {"member": "polar orthorhombic (Pca2₁), (101)", "note": "A film that we count as having left this phase is 0.42 J/m² lower in r²SCAN+rVV10. Its faces have over 11 μC/cm² of uncancelled charge. Any faces with which it leaves its phase are passed over, so its faces needn't be those that it has at other thicknesses.", "r²SCAN+rVV10": 57.0}, {"member": "polar orthorhombic (Pca2₁), (110)", "r²SCAN+rVV10": 100.0}, {"member": "polar orthorhombic (Pmn2₁), (100)", "r²SCAN+rVV10": 100.0}]}]}